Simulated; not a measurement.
{"formula": "K2TlUTe4", "space_group": "P2/m", "property": "Bader charges", "method": {"name": "r²SCAN+rVV10, with Bader's analysis of the density", "program": "our DFT code", "known_error": "In our tests on over 100 crystals, our DFT code's and VASP's mean charges of an element differed by 0.01 e in the median, and by about 0.3 e at most, in perchlorates, where our DFT code's match a calculation with all the electrons."}, "notes": ["Sites are numbered by element in the order of the structure's list, and are given only where an element's atoms differ by 0.05 e or more.", "A Bader charge is not an oxidation state: in a salt it's usually smaller, and in an alloy it also counts how the atoms share the space.", "Our own script averages the atoms' charges, and gives any maximum of the density on a bond between two like atoms of a non-metal or metalloid to those atoms.", "Electrons between the atoms, as in an electride, count as an atom's unless the density has a maximum there.", "The values leave out spin–orbit coupling.", "The remaining notes are on the crystal's structure and ground state.", "A partly filled 5f shell has several states in r²SCAN, and a calculation can end in one that is up to 0.1 eV per atom above the lowest, with another gap and another ranking of the magnetic orders. In our tests, r²SCAN's volumes for metals with moments on uranium ran from 4% too small to 7% too large.", "DFT can miss strong correlation in the 5f bands of uranium, so the real states at the Fermi level may be quite different.", "r²SCAN+rVV10 can give a metal moments that are too large, or that the real one lacks, and can choose the wrong order."], "caution": "The crystal's structure or ground state is in some doubt; see the notes after the results.", "values": {"mean_charges_e": {"K": 0.79, "Tl": 0.47, "U": 1.78, "Te": -0.96}, "charges_of_unlike_sites_e": {"Te1": -0.89, "Te2": -1.02}, "mean_basin_volumes_Å3": {"K": 22.9, "Tl": 29.0, "U": 23.0, "Te": 49.2}}, "structure": {"cell": {"a": 8.387, "b": 4.538, "c": 8.122, "beta": 107.7}, "sites": [["K", "1a", 0, 0, 0], ["K", "1f", 0, 0.5, 0.5], ["Tl", "1e", 0.5, 0.5, 0], ["U", "1g", 0.5, 0, 0.5], ["Te", "2m", 0.2882, 0, 0.7377], ["Te", "2n", 0.2887, 0.5, 0.2805]], "relaxed_in": "r²SCAN+rVV10", "starting_structure": "a calculated one from the Alexandria database"}, "ground_state": {"method": "r²SCAN+rVV10", "program": "our DFT code", "energy_above_hull_meV_per_atom": 49, "magnetic_order": "antiferromagnetic", "kind_of_order_is_decided_in_this_method": false}, "notes_on_the_results": {"notes": ["The remaining notes are on the crystal's structure and ground state.", "The ground state's moments on uranium are the spins alone, without the orbital moments that spin–orbit coupling brings. The real moments on uranium, and their order, may be quite different, and in many such metals they vanish.", "The magnetic order is undecided, since the lowest states are too close to rank with confidence."]}, "run_times": {"this_property": ["Our DFT code, r²SCAN+rVV10 single point with Bader charges (16 atoms, 160 k-points, spin-polarised): 7.2 min on 16 vCPUs (Intel Xeon)."]}}